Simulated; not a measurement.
{"series": "Loss of PH3 from MCl2(PH3) as a neutral molecule, in the gas", "what_changes": "the central atom, M", "about": "These values are gathered from the members' own records, and the series may have further members that aren't given here. A pair of members is compared in the methods that have both. The methods disagree on it if two put it in opposite orders, each by more than any stated margin, and it's otherwise too close to tell if one is within that margin. Signs are counted likewise. A percentage is null where the mean size is within the margin. Agreement between methods doesn't show that they're right.", "quantities": [{"quantity": "the reaction's enthalpy at 298 K, in kJ/mol", "methods_and_checks": ["Single points, in Gaussian bases, on PBE0-D3(BJ) structures, with shared vibrational and spin–orbit terms. CCSD(T) is in a triple-zeta basis, with MP2's correction to quadruple zeta. A member may never have been made. The check that follows covers only the members that are marked as within it. On 25 measured binding enthalpies of neutral ligands (mostly CO on transition metals, and amines and ethers on group 13), ωB97M-V is off by a mean of 13 kJ/mol (12%), and misses the marks that were set beforehand."], "members": [{"member": "CoCl2(PH3)", "note": "It's within the check.", "ωB97M-V": 56.8, "PBE0-D3(BJ)": 68.6, "r²SCAN-D4": 72.1, "ωB97M(2)": 63.2, "CCSD(T)": 58.7}, {"member": "NiCl2(PH3)", "note": "It's within the check. The methods disagree on the spin of NiCl2(PH3): the broken-symmetry singlet (a mixture of spins, with ⟨S²⟩ = 0.56 in ωB97M-V) is lower in ωB97M(2). Every value is for the triplet. The DFT code warned of NiCl2 in CCSD(T) (reference not lowest), so that method's value is less sure.", "ωB97M-V": 75.3, "PBE0-D3(BJ)": 84.3, "r²SCAN-D4": 87.5, "ωB97M(2)": 86.3, "CCSD(T)": 74.6}, {"member": "ZnCl2(PH3)", "ωB97M-V": 35.9, "PBE0-D3(BJ)": 43.5, "r²SCAN-D4": 43.9, "ωB97M(2)": 37.9, "CCSD(T)": 38.2}, {"member": "SiCl2(PH3)", "ωB97M-V": 28.1, "PBE0-D3(BJ)": 48.2, "r²SCAN-D4": 42.8, "ωB97M(2)": 28.7, "CCSD(T)": 27.2}, {"member": "GeCl2(PH3)", "ωB97M-V": 35.1, "PBE0-D3(BJ)": 48.4, "r²SCAN-D4": 45.2, "ωB97M(2)": 36.1, "CCSD(T)": 33.9}], "agreement": {"margin": 4.0, "all methods": {"on_each_member's_sign": {"agree": 5, "disagree": 0}, "on_each_pair's_order": {"agree": 7, "disagree": 2, "too_close_to_tell": 1}}, "PBE0-D3(BJ) against ωB97M-V": {"on_each_member's_sign": {"agree": 5, "disagree": 0}, "on_each_pair's_order": {"agree": 7, "disagree": 1, "too_close_to_tell": 2}, "mean_difference": 12.4, "mean_absolute_difference_as_percent_of_the_mean_size": 26.7, "mean_absolute_difference_in_changes_between_members_as_percent_of_their_mean_size": 25.2}, "r²SCAN-D4 against ωB97M-V": {"on_each_member's_sign": {"agree": 5, "disagree": 0}, "on_each_pair's_order": {"agree": 7, "disagree": 0, "too_close_to_tell": 3}, "mean_difference": 12.1, "mean_absolute_difference_as_percent_of_the_mean_size": 26.1, "mean_absolute_difference_in_changes_between_members_as_percent_of_their_mean_size": 16.5}, "ωB97M(2) against ωB97M-V": {"on_each_member's_sign": {"agree": 5, "disagree": 0}, "on_each_pair's_order": {"agree": 9, "disagree": 0, "too_close_to_tell": 1}, "mean_difference": 4.2, "mean_absolute_difference_as_percent_of_the_mean_size": 9.1, "mean_absolute_difference_in_changes_between_members_as_percent_of_their_mean_size": 22.6}, "CCSD(T) against ωB97M-V": {"on_each_member's_sign": {"agree": 5, "disagree": 0}, "on_each_pair's_order": {"agree": 9, "disagree": 0, "too_close_to_tell": 1}, "mean_difference": 0.28, "mean_absolute_difference_as_percent_of_the_mean_size": 3.0, "mean_absolute_difference_in_changes_between_members_as_percent_of_their_mean_size": 8.4}}}, {"quantity": "the length of the bond that breaks, in Å", "methods_and_checks": ["Relaxed in PBE0-D3(BJ), in the DFT code. On 33 measured gas-phase bond lengths, PBE0-D3(BJ) is off by a mean of 0.009 Å (0.5%), and passes the marks that were set beforehand."], "members": [{"member": "CoCl2(PH3)", "PBE0-D3(BJ)": 2.394}, {"member": "NiCl2(PH3)", "PBE0-D3(BJ)": 2.315}, {"member": "ZnCl2(PH3)", "PBE0-D3(BJ)": 2.514}, {"member": "SiCl2(PH3)", "PBE0-D3(BJ)": 2.457}, {"member": "GeCl2(PH3)", "PBE0-D3(BJ)": 2.592}]}]}